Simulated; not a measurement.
{"formula": "Ta3SeI3Br4", "space_group": "P3m1", "property": "relaxed structure and formation energy", "method": {"name": "r²SCAN+rVV10", "program": "our DFT code", "known_error": "On layered crystals in our tests, it missed measured formation enthalpies by 0.08 eV per atom and volumes by 1.9% on average. Its competing phases and elements may have used any of our builds. Put on one zero, their energies agreed within 0.13 meV per atom in nine of ten, but about one magnetic run in fifty ended in another state."}, "notes": ["A learned potential took the relaxation's first steps, and DFT finished it. No distortion of lower symmetry was looked for, except any that an order of spins or orbitals brings, so the crystal may be unstable against one.", "The values with spin–orbit coupling rest on a further run, with no atom moved. All the others leave it out. In our tests on six compounds, our DFT code and VASP differed by 0.01 eV per atom on average in the coupling's effect on the formation energy.", "The hull is built from a list of measured and predicted phases of these elements, in the same method. Most of those were relaxed by a learned potential and then loosely by DFT, which in a few left the potential's cell as it was.", "In our tests the cohesive energies of 22 transition metals missed by 0.4 eV per atom on average, and a compound carries its elements' errors in proportion.", "A label such as Br1 counts that element's sites, in the structure's order.", "The formation energy is relative to bcc Ta, trigonal Se, solid I₂ and solid Br₂.", "Our list of phases has no other structure of this formula, so none was compared."], "caution": "Some of these results are doubtful; see the notes after them.", "values": {"formation_energy_eV_per_atom": -0.855, "energy_above_hull_meV_per_atom": 17, "cohesive_energy_eV_per_atom": 4.31, "band_gap_eV": 0.93, "gap_is_direct": false, "least_direct_gap_eV": 0.95, "density_g_per_cm3": 7.1, "volume_Å3_per_atom": 28.1, "magnetic_order": "none", "formation_energy_with_spin_orbit_eV_per_atom": -0.845, "band_gap_with_spin_orbit_eV": 0.92, "least_direct_gap_with_spin_orbit_eV": 0.92, "dimensions_of_bonding": 2, "is_polar": true, "nearest_neighbours_Å": {"Ta–Se": 2.52, "Ta–Br": 2.56, "Ta–I": 2.87}, "neighbours": {"Ta": "1 Se at 2.52 Å, 3 Br (2 at 2.56 and 1 at 2.91 Å), 2 I at 2.87 Å and 2 Ta at 2.88 Å [TaSeBr₃I₂ octahedron, uneven bonds, angles 78 to 110°]", "Se": "3 Ta at 2.52 Å", "I": "2 Ta at 2.87 Å (102° apart)", "Br1": "3 Ta at 2.91 Å", "Br2": "2 Ta at 2.56 Å (68° apart)"}, "lowest_mixture_of_other_formulas": [{"formula": "Ta3SeI4Br3", "space_group": "P3m1", "share_of_atoms": 0.75, "formation_energy_eV_per_atom": -0.813, "structure_is_from": "our own calculations"}, {"formula": "Ta3SeBr7", "space_group": "Cm", "share_of_atoms": 0.25, "formation_energy_eV_per_atom": -1.052, "structure_is_by_analogy": true}], "energy_above_that_mixture_meV_per_atom": 17}, "structure": {"cell": {"a": 7.353, "c": 6.601}, "sites": [["Ta", "3d", 0.1307, 0.8693, 0], ["Se", "1a", 0, 0, 0.2862], ["I", "3d", 0.5024, 0.4976, 0.2384], ["Br", "1b", "1/3", "2/3", 0.7975], ["Br", "3d", 0.8335, 0.1665, 0.7453]], "relaxed_in": "r²SCAN+rVV10", "before_relaxation": {"source": "a calculated one, made by putting other elements into a structure from the Materials Project or the Crystallography Open Database and relaxing it with the learned potential PET-OMat", "space_group": "P3m1", "cell": {"a": 7.433, "c": 7.073}, "sites": [["Ta", "3d", 0.1309, 0.8691, 0], ["Se", "1a", 0, 0, 0.2686], ["I", "3d", 0.5026, 0.4974, 0.221], ["Br", "1b", "1/3", "2/3", 0.8117], ["Br", "3d", 0.8355, 0.1645, 0.7594]]}}, "notes_on_the_results": {"notes": ["Through its 1 Se, 2 I and 3 Br, Ta shares edges with 4 Ta.", "The strongest bonds, judged by their lengths, form layers, and the shortest contact between those is Se–Br at 3.70 Å.", "No lower state came from starting with parallel or opposed spins.", "The band gap is indirect, from M to Γ. The least direct gap lies at M.", "At its size, the gap in r²SCAN+rVV10 is typically 20 to 40% too narrow, by our tests, and can be under half the real one."]}, "run_times": {"relaxation_and_ground_state": ["The learned potential PET-MAD, first guess at the structure, which DFT may not use (11 atoms): 17 s on 4 vCPUs (AMD EPYC).", "Our DFT code, r²SCAN+rVV10 single point, 5 runs (11 atoms): from 11 s (48 k-points, light settings) to 33 s (48 k-points, spin-polarised, light settings) on 4 vCPUs (Intel Xeon), summing to 1.8 min.", "Our DFT code, r²SCAN+rVV10 relaxation, 2 runs (11 atoms): 10 s (150 k-points, 2 steps) and 12 s (80 k-points, 8 steps) on 16 vCPUs (Intel Xeon).", "Our DFT code, r²SCAN+rVV10 single point with band energies, 2 runs (11 atoms, 5×5×5 k-mesh): 21 s (bands at 41 k-points) and 29 s (bands at 75 k-points) on 16 vCPUs (Intel Xeon).", "Our DFT code, r²SCAN+rVV10+SOC single point with band energies (11 atoms, 48 k-points, bands at 9 k-points): 22 s on 16 vCPUs (Intel Xeon).", "Together these used 33 vCPU-minutes."]}}